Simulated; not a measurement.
{"formula": "Ca2SiO4", "space_group": "Pnma", "property": "core-level binding energy in X-ray photoemission", "of": {"line": "Ca 2p3/2"}, "method": {"name": "HSE06 without the valence electrons' spin–orbit coupling, with a core electron taken out of one atom in a supercell of 56 atoms, and the valence electrons relaxed (ΔSCF)", "program": "dft", "known_error": "In our tests without moments, this calculation in HSE06 missed 25 measured lines of B to Ti by 0.45 eV on average, mostly on the low side."}, "notes": ["The hole leaves the supercell charged. The DFT code adds 0.77 eV for its periodic images, with the electrons' permittivity of 2.8 that it gives in r²SCAN.", "Counted from the valence band's top, an energy tells as much of that top as of the atom's charge, and a spectrum that is counted from the Fermi level would lie higher.", "The sites of Ca are numbered as the structure lists them, and a value without a site is the mean over its atoms.", "The energies are the calculation's own, with no measured line to set their scale. In the supercell, the DFT code's search for a lower state of the electrons was off. Satellites, vibrations and surfaces are left out.", "The remaining notes are on the crystal's structure and ground state.", "The gap in r²SCAN is typically 20 to 30% too narrow, by our tests."], "structure": {"cell": {"a": 11.206, "b": 6.748, "c": 5.075}, "sites": [["Ca", "4a", 0, 0, 0], ["Ca", "4c", 0.2193, 0.25, 0.4903], ["Si", "4c", 0.4036, 0.25, 0.9272], ["O", "4c", 0.0391, 0.25, 0.7028], ["O", "4c", 0.4073, 0.25, 0.2475], ["O", "8d", 0.1623, 0.5555, 0.297]], "relaxed_in": "r²SCAN", "starting_structure": "a measured one from the Crystallography Open Database"}, "values": {"binding_energy_from_the_valence_band_top_eV": 342.69, "binding_energy_from_the_valence_band_top_by_site_eV": {"Ca1": 342.63, "Ca2": 342.75}, "counted_from": "the valence band's top"}, "ground_state": {"method": "r²SCAN", "program": "dft", "energy_above_hull_meV_per_atom": 0, "magnetic_order": "none"}, "notes_on_the_results": {"notes": ["The same calculation in plain r²SCAN gives a mean of 345.97 eV. Part of that difference is the core's own, and alike in all of the element's crystals."]}, "run_times": {"this_property": ["HSE06 single point (28 atoms, 16 k-points): 24 s on 16 vCPUs (AMD EPYC).", "r²SCAN DFPT permittivity and Born charges with their ground state (28 atoms, 24 k-points, further k-points of its own for the field's response): 17 s on 16 vCPUs (AMD EPYC).", "pydefect, image-charge correction: 3 s on 4 vCPUs (Intel Xeon).", "HSE06 ΔSCF core-level binding energy from a ground state and a spin-polarised core-hole run, 2 runs (56 atoms, 8 k-points): 14 to 19 min each on 16 vCPUs (AMD EPYC).", "r²SCAN single point (28 atoms, 16 k-points): 8 s on 4 vCPUs (AMD EPYC).", "r²SCAN ΔSCF core-level binding energy from a ground state and a spin-polarised core-hole run, 2 runs (56 atoms, 8 k-points): 27 to 42 s each on 16 vCPUs (AMD EPYC).", "Together these used 9.3 vCPU-hours."]}}